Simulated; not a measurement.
{"formula": "YIr2Ge2", "space_group": "P4/nmm", "property": "plasma frequency and Fermi velocity", "method": {"name": "r²SCAN", "program": "The DFT code and BoltzTraP2 26.3.1", "known_error": "In our tests on 28 metals, its plasma frequencies missed the measured ones by 13% in the median and were mostly too high, most of all in the magnets Fe and FeSn, at 1.7 and 2.6 times the measured."}, "notes": ["BoltzTraP2 interpolated the bands from 288 irreducible k-points. The sums over the Fermi surface are at 300 K, without spin–orbit coupling. The plasma frequency is Drude's, unscreened. All electrons are taken to have one mean free path λ, which isn't calculated. Correlations that make electrons heavier are left out."], "values": {"plasma_frequency_eV": 3.95, "rms_fermi_velocity_1e5_m_per_s": 4.88, "resistivity_times_mean_free_path_1e-16_ohm_m2": 16.5, "lowest_plasma_frequency_eV": 2.16, "highest_plasma_frequency_eV": 4.58, "resistivity_times_mean_free_path_along_best_axis_1e-16_ohm_m2": 12.5, "resistivity_times_mean_free_path_along_worst_axis_1e-16_ohm_m2": 46.9}, "structure": {"origin_choice": 2, "cell": {"a": 4.195, "c": 10.07}, "sites": [["Y", "2c", 0.25, 0.25, 0.2527], ["Ir", "2a", 0.75, 0.25, 0], ["Ir", "2c", 0.25, 0.25, 0.6293], ["Ge", "2b", 0.75, 0.25, 0.5], ["Ge", "2c", 0.25, 0.25, 0.8679]], "relaxed_in": "r²SCAN", "starting_structure": "a calculated one from the Alexandria database"}, "ground_state": {"method": "r²SCAN", "program": "dft", "energy_above_hull_meV_per_atom": 8, "magnetic_order": "none"}, "notes_on_the_results": {"notes": ["The plasma frequency is 4.58 eV in the ab plane and 2.16 along c, with a root mean square of 3.95. On their own k-mesh, these sums have 0.44 states per eV and atom at the Fermi level.", "The resistivity times λ is 12.5 × 10⁻¹⁶ Ω m² in the ab plane and 46.9 along c, with a harmonic mean of 16.5.", "The remaining notes are on the crystal's structure and ground state.", "An estimate puts this formula's other structure higher. It rests on a stored DFT result in the DFT code's r²SCAN."]}, "run_times": {"this_property": ["r²SCAN single point with band energies (10 atoms, 256 k-points, bands at 50 k-points): 22 s on 4 vCPUs (AMD EPYC).", "r²SCAN single point with band energies, 4 runs (10 atoms, 256 k-points): from 11 s (bands at 126 k-points) to 21 s (bands at 320 k-points) on 16 vCPUs (AMD EPYC), summing to 61 s.", "BoltzTraP2, band interpolation and Boltzmann transport, 3 runs (10 atoms): from 4 s (6 bands, 50 irreducible k-points) to 6 s (7 bands, 288 irreducible k-points) on 4 vCPUs (AMD EPYC), summing to 15 s.", "Together these used 19 vCPU-minutes."]}}